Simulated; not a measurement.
{"formula": "CsMnAs", "space_group": "P4/nmm", "property": "electric field gradients and quadrupole couplings", "method": {"name": "r²SCAN+rVV10", "program": "dft", "known_error": "In our tests on 74 crystals, none a known magnet or with a U, 83 quadrupole couplings lay typically 10% from the measured ones, but small ones can be far off, and in four salts with nearly degenerate d orbitals Fe's Mössbauer splittings were mostly 1.6 to 3 times too large."}, "notes": ["The gradients are for atoms at rest. Vzz is the tensor's principal value of largest size. A coupling is the size of eQVzz/h, for the isotope's tabulated quadrupole moment Q (Stone, IAEA, INDC(NDS)-0833, 2021).", "The gradients are those of the magnetic state, whose order, uneven filling of the orbitals or slight distortion can give a site a gradient or an asymmetry that the structure's symmetry forbids. Where it makes a site's atoms differ, the largest is given. An NQR line leaves out the hyperfine field of that order, which would split it.", "The remaining notes are on the crystal's structure and ground state.", "Without a U, the gap in r²SCAN+rVV10 of a compound with moments on an open d shell can be several times too narrow.", "r²SCAN+rVV10 can choose the wrong magnetic order, or give one to a crystal that really has none."], "caution": "The crystal's structure or ground state is in some doubt; see the notes after the results.", "values": {"sites": {"Cs": {"Vzz_1e21_V_per_m2": 0.113, "asymmetry": 0.0, "isotope": "133Cs", "quadrupole_coupling_size_MHz": 0.0093, "highest_NQR_line_MHz": 0.002}, "Mn": {"Vzz_1e21_V_per_m2": 2.54, "asymmetry": 0.0, "isotope": "55Mn", "quadrupole_coupling_size_MHz": 20.2, "highest_NQR_line_MHz": 6.07}, "As": {"Vzz_1e21_V_per_m2": -0.21, "asymmetry": 0.0, "Vzz_axis": "along c", "isotope": "75As", "quadrupole_coupling_size_MHz": 1.54, "highest_NQR_line_MHz": 0.772}}}, "structure": {"origin_choice": 2, "cell": {"a": 4.389, "c": 8.779}, "sites": [["Cs", "2c", 0.25, 0.25, 0.3537], ["Mn", "2a", 0.75, 0.25, 0], ["As", "2c", 0.25, 0.25, 0.8413]], "relaxed_in": "r²SCAN+rVV10", "starting_structure": "a calculated one from the Materials Project"}, "ground_state": {"method": "r²SCAN+rVV10", "program": "dft", "energy_above_hull_meV_per_atom": 0, "magnetic_order": "antiferromagnetic"}, "notes_on_the_results": {"notes": ["By Löwdin's projections, As's p orbital along the axis of Vzz holds 1.43 electrons, and the two across it 1.40 each on average. These counts move charge from anions to cations, so they compare only between sites with like neighbours, and to about 0.03 electron. In our tests an imbalance of under 0.2 electron followed the gradient poorly.", "The remaining notes are on the crystal's structure and ground state.", "The crystal's relaxation moved far from the starting structure."]}, "run_times": {"this_property": ["r²SCAN+rVV10 single point with electric field gradients (12 atoms, 144 k-points, spin-polarised): 24 s on 16 vCPUs (AMD EPYC).", "r²SCAN+rVV10 single point (12 atoms, 144 k-points, spin-polarised): 21 s on 16 vCPUs (AMD EPYC).", "Together these used 12 vCPU-minutes."]}}